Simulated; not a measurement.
{"property": "segregation of a dopant, solute or vacancy to a planar fault", "host": "Pt", "host_structure": "fcc", "fault": "intrinsic stacking fault on (1 1 1)", "guest": "Ge on a site of Pt", "series": ["Guests on sites of Pt at the intrinsic stacking fault on (1 1 1) in fcc Pt"], "definition": "A segregation energy is that of the cell with the guest at a site, less that with it at the reference, 12.6 Å from the fault's middle. A negative one means that the fault binds the guest.", "method": "r²SCAN, with plane waves and PAW, in a fixed periodic cell of 132 sites, in which the faults lie 25 Å apart and the guest 9.7 Å from its images. The learned potential PET-MAD, which knows no charge, relaxed 15 starts, with the guest or its neighbours pushed off each site. The plane waves faded out smoothly about a cutoff of 570 eV, with Gaussian smearing of 0.2 eV, and energies are taken to zero width. It was relaxed on 4×4×1 k-points, and its energy is on 7×7×2. The DFT code's search for lower electronic states ran on each final structure, on the coarser mesh, and included magnetic ones. PBEsol and RPBE repeated the main sites as single points on r²SCAN's structures, at 330 and 330 eV. The structures were scaled by 0.994 for PBEsol and 1.013 for RPBE, which brings the pure host to that functional's own volume. There is no spin–orbit coupling, and no vibration or temperature. Neighbours are listed out to 3.40 Å, or to 1.22 times the nearest one's distance if that is more.", "known_errors": "No segregation energy has been checked directly. The changes that they imply in an intrinsic fault's energy missed their check against four measured alloys of Cu and Ag, with 5 to 10% of solute: all fell, as measured, but the median error was 75% (8 mJ/m²), and the three of Cu fell too far. Wider or longer cells, or denser k-meshes, moved the energies of ten substitutional solutes in nonmagnetic elemental metals by 0.005 eV (5%) on average, and at most by 0.02. Larger cells weren't tried in compounds. A search with three times the starts and no symmetry changed one of 13 cases drawn at random, none of them an interstitial, by over 0.01 eV. That was Ni in TiN, by 0.06, which can leave its site in several directions. A metal's expansion is an estimate, corrected by the finer mesh's stress and a guessed stiffness, and can differ by 0.05 Å from its relaxed structure's.", "segregation_energy_on_the_site_nearest_the_fault's_middle_eV": {"r2SCAN": -0.052, "PBEsol": -0.076, "RPBE": -0.068}, "agreement": "The methods agree on the sign. They span 0.024, or 37% of their mean size.", "sites": [{"height_ang": -1.17, "segregation_energy_eV": {"r2SCAN": -0.052, "PBEsol": -0.076, "RPBE": -0.068}, "r2SCAN": {"without_the_guest": {"stacking": "hexagonal", "neighbours_ang": "6 Pt at 2.787, 3 Pt at 2.806, 3 Pt at 2.832", "bader_charge_e": -0.01}, "neighbours_ang": "6 Pt at 2.761, 3 Pt at 2.766, 3 Pt at 2.802", "move_off_the_site_ang": 0.06, "bader_charge_e": 0.8, "segregation_on_the_coarser_mesh_eV": -0.024}}, {"height_ang": -3.46, "segregation_energy_eV": {"r2SCAN": -0.038, "PBEsol": -0.049, "RPBE": -0.044}, "r2SCAN": {"without_the_guest": {"stacking": "cubic", "neighbours_ang": "3 Pt at 2.781, 6 Pt at 2.787, 3 Pt at 2.806", "bader_charge_e": 0.01}, "neighbours_ang": "3 Pt at 2.734, 6 Pt at 2.762, 3 Pt at 2.794", "move_off_the_site_ang": 0.07, "bader_charge_e": 0.83, "segregation_on_the_coarser_mesh_eV": -0.034}}, {"height_ang": -5.73, "segregation_energy_eV": {"r2SCAN": -0.004}, "r2SCAN": {"without_the_guest": {"stacking": "cubic", "neighbours_ang": "6 Pt at 2.783, 6 Pt at 2.787", "bader_charge_e": 0.0}, "neighbours_ang": "3 Pt at 2.738, 3 Pt at 2.752, 6 Pt at 2.761", "move_off_the_site_ang": 0.01, "bader_charge_e": 0.84, "segregation_on_the_coarser_mesh_eV": -0.034}}, {"height_ang": -10.28, "segregation_energy_eV": {"r2SCAN": 0.002}, "r2SCAN": {"without_the_guest": {"stacking": "cubic", "neighbours_ang": "12 Pt at 2.787", "bader_charge_e": 0.0}, "neighbours_ang": "6 Pt at 2.752, 6 Pt at 2.760", "move_off_the_site_ang": 0.0, "bader_charge_e": 0.83, "segregation_on_the_coarser_mesh_eV": -0.003}}, {"height_ang": -12.56, "role": "the reference", "stands_at_eV": 0.0, "r2SCAN": {"without_the_guest": {"stacking": "cubic", "neighbours_ang": "12 Pt at 2.787", "bader_charge_e": 0.0}, "neighbours_ang": "6 Pt at 2.752, 6 Pt at 2.760", "move_off_the_site_ang": 0.0, "bader_charge_e": 0.83}}], "change_in_the_fault's_energy_for_each_percent_of_those_sites_mJ_per_m2": {"about": "It's an estimate for dilute guests spread at random, with no segregation. One part sums the energies on the 6 atomic planes of Pt nearest the fault, and is uncertain by about 0.7, from the reference alone. The other is from the fault's own stress, as each per cent changes the lattice by −0.015%, taken as alike along all axes.", "r2SCAN": -5.1, "its_parts": {"from_the_sites": -4.4, "from_the_lattice": -0.6}}, "relaxation_volume_at_the_reference_from_the_cell's_pressure_r2SCAN_ang3": -0.7, "clean_fault_r2SCAN": {"energy_mJ_per_m2": 336, "expansion_along_the_normal_ang": 0.08, "volume_for_each_site_ang3": 15.36}, "perfect_crystal_r2SCAN": {"space_group": "Fm-3m (225)", "unstrained_cell_to_which_the_indices_refer": {"a_ang": 3.942, "b_ang": 3.942, "c_ang": 3.942, "alpha": 90.0, "beta": 90.0, "gamma": 90.0}, "bulk_modulus_at_fixed_shape_and_sites_GPa": 271}, "structures_r2SCAN": {"about": "The atoms are those nearest the guest, in Å from it, with z along the fault's normal.", "cell_ang": [[8.361, -4.827, 0.0], [0.0, 9.655, 0.0], [0.0, 0.0, 25.116]], "at_a_height_of_-1.17_ang": ["Ge 0.000 0.000 0.000", "Pt 1.370 2.397 -0.053", "Pt 2.761 -0.012 -0.053", "Pt -1.391 -2.385 -0.053", "Pt 1.391 -2.385 -0.053", "Pt -2.761 -0.012 -0.053", "Pt -1.370 2.397 -0.053", "Pt 1.400 0.808 2.244", "Pt 0.000 -1.617 2.244", "Pt -1.400 0.808 2.244", "Pt 1.379 0.796 -2.306", "Pt 0.000 -1.592 -2.306", "Pt -1.379 0.796 -2.306", "Pt -2.790 -1.611 2.273", "Pt 2.790 -1.611 2.273", "Pt 0.000 3.221 2.273", "Pt -2.808 -1.621 -2.352", "Pt 2.808 -1.621 -2.352", "Pt 0.000 3.242 -2.352", "Pt 0.000 0.000 4.555", "Pt 4.165 2.404 -0.062", "Pt 0.000 -4.809 -0.062", "Pt -4.165 2.404 -0.062", "Pt 1.395 -4.027 2.272", "Pt -2.790 3.221 2.272", "Pt 2.770 3.213 -2.356", "Pt 4.168 0.792 -2.356", "Pt -1.398 -4.005 -2.356", "Pt 1.398 -4.005 -2.356", "Pt -4.168 0.792 -2.356"], "at_the_reference": ["Ge 0.000 0.000 0.000", "Pt 1.378 0.796 -2.246", "Pt -1.378 -0.796 2.246", "Pt 1.378 -0.796 2.246", "Pt 0.000 -1.592 -2.246", "Pt 0.000 1.592 2.246", "Pt -1.378 0.796 -2.246", "Pt 1.380 2.391 0.000", "Pt 2.760 0.000 0.000", "Pt -1.380 -2.391 0.000", "Pt 1.380 -2.391 0.000", "Pt -2.760 0.000 0.000", "Pt -1.380 2.391 0.000", "Pt 2.806 1.620 2.278", "Pt -2.806 -1.620 -2.278", "Pt 0.000 -3.240 2.278", "Pt 2.806 -1.620 -2.278", "Pt -2.806 1.620 2.278", "Pt 0.000 3.240 -2.278", "Pt 1.394 0.805 4.534", "Pt -1.394 -0.805 -4.534", "Pt 0.000 -1.610 4.534", "Pt 1.394 -0.805 -4.534", "Pt -1.394 0.805 4.534", "Pt 0.000 1.610 -4.534", "Pt -4.168 -0.792 2.272", "Pt 2.770 3.213 -2.272", "Pt -2.770 -3.213 2.272", "Pt 4.168 0.792 -2.272", "Pt -1.398 -4.005 -2.272"]}, "run_times": ["r²SCAN relaxation of the perfect crystal, in the DFT code (1 atoms): 16 s on 8 vCPUs (AMD EPYC).", "r²SCAN relaxation of a fault, with single points of it and of the perfect crystal, in the DFT code (11 atoms): 445 s on 16 vCPUs (AMD EPYC).", "a search of a guest's sites and forms on the learned potential PET-MAD (132 atoms): 52 s on 16 vCPUs (Intel Xeon).", "r²SCAN runs of the wide cell without a guest, in the DFT code, 2 runs (132 atoms): 71 to 1,189 s each on 16 vCPUs (AMD EPYC).", "r²SCAN relaxation and single point of a guest at one site, in the DFT code, 5 runs (132 atoms): 1,300 to 3,157 s each on 16 vCPUs (AMD EPYC, Intel Xeon).", "PBEsol search for the perfect crystal's volume, in the DFT code (1 atoms): 5 s on 8 vCPUs (AMD EPYC).", "PBEsol single points on r²SCAN's structures, in the DFT code, 3 runs (132 atoms): 297 to 778 s each on 16 vCPUs (AMD EPYC).", "RPBE search for the perfect crystal's volume, in the DFT code (1 atoms): 5 s on 8 vCPUs (AMD EPYC).", "RPBE single points on r²SCAN's structures, in the DFT code, 3 runs (132 atoms): 369 to 619 s each on 16 vCPUs (AMD EPYC)."]}